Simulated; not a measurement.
{"material": "amorphous SiO₂/largely crystalline HfO₂ with an oxide layer of 75% Ti and 25% Mg", "family": "dipole layers between amorphous silica and largely crystalline hafnia", "design": {"dopant": "Mg", "codopant": "Ti", "share": 75}, "added_cations_1e14_per_cm2": {"Mg": 1.81, "Ti": 5.44}, "method": "Learned potentials made this structure. NEP89 quenched the two films, and PET-MAD relaxed them, and then, with every mass set to 25 u, melted the middle of the stack at 5000 K, held it at 3200 K for 4.5 ps, cooled it to 1400 K in 9 ps and then to 100 K, and relaxed it. r²SCAN at 500 eV (PAW, Γ point, dipole correction) then relaxed it for up to 12 steps, towards 0.12 eV/Å. Atoms tagged 0 stayed where the potentials put them, and those tagged 2 moved as one body. The undoped stacks' and crystalline oxides' values were calculated beforehand in the DFT code, with the same PAW files. A threshold shift is the vacuum step of a blank, which is the same stack with a layer of HfO₂, less this stack's.", "check_against_measurements": "This method missed its check: for six elements, differences between mean shifts were 0.32 V off, where 0.25 was allowed and predicting no change gives 0.44. That supports a large change's direction, and not its size. The other quantities are unchecked. Measured with Ti alone, in other stacks: about +0.25 V for 1 nm of its oxide (Maeng et al., Applied Physics Letters 96, 082905, 2010).", "limits": "There is no silicon channel, gate metal or fixed charge, and the layer was put at the interface by hand. The potentials have no explicit long-range electrostatics. PET-MAD's energies favour large dipoles more than r²SCAN's do, so it probably exaggerates differences between layers. The slab's free faces can set its gap. The melt's height is fixed by an assumed volume for each oxide, which the added thickness mostly repeats.", "note": "This is one small glass. Its step scatters from glass to glass by 0.6 to 1.2 V, depending on the layer, so only the mean of many is a prediction. A state's shares are as the DFT code divides it among the atoms, and another division would give other shares.", "zero_of_the_shifts": "The blank only adds HfO₂ to HfO₂, which should shift nothing, yet its vacuum step lies 0.26 ± 0.05 V from that of the stack with no layer, for an unknown cause. So the zero of these shifts is unsure by about that much, and those from the blank were mostly more negative than the measured ones. This layer's mean shift is negative from the blank and positive from the stack with no layer, so the calculation doesn't show which way it moves a threshold.", "threshold_shift_of_all_cells_V": {"mean": -0.209, "standard_error": 0.064, "cells": 125, "mean_from_the_stack_with_no_layer": 0.057}, "r2SCAN": {"vacuum_step_hafnia_less_silica_eV": -1.29, "slab_gap_eV": 2.798, "highest_filled_state_shares": {"O": 0.93, "Si": 0.03, "Hf": 0.0, "Ti": 0.01, "Mg": 0.02}, "lowest_empty_state_shares": {"O": 0.23, "Si": 0.01, "Hf": 0.04, "Ti": 0.72, "Mg": 0.0}, "threshold_shift_V": 0.322, "largest_force_left_eV_per_angstrom": 0.069, "dopants": {"Mg": {"effective_coordination_number": 3.9, "oxygen_bond_angstrom": 1.969, "share_of_its_oxygens_on_Si": 0.83, "share_of_its_oxygens_on_Hf": 0.5}, "Ti": {"effective_coordination_number": 4.45, "oxygen_bond_angstrom": 1.883, "share_of_its_oxygens_on_Si": 0.31, "share_of_its_oxygens_on_Hf": 0.65}}, "Si_O_Si_bridges": 40, "oxygens_on_one_Si": 16, "O_O_bonds": 0}, "structure_from_the_learned_potentials": {"cell_angstrom": [10.5, 10.5, 29.0], "elements": "O O O Si O O Si O O Si Si Si O O Si Si O Si O Si O Si Si Si O O Si O Si O O O Si Si O O Si O O Si O O Si O O O O O O O O O O Si O Si Si O O Si O O O O O O O O Si O O O O Hf Hf O O O O O O O O Hf Hf O O Hf O O O Hf O O O O Hf Hf O O O O Hf O Hf O O O Hf O Hf Hf O O O O O Hf Hf Hf O O O Hf Hf O O Hf O Hf O O O Hf O Hf O O O O Hf O Hf O Ti O O O O O Mg Ti O Ti O Mg O O O O Ti O Ti Ti O O", "tags": "0110111100111100010000100000110111010111101111010000110011100111100010102121122122212112121111111122221112222122121112211221221112222211211222111111111111111111111111", "positions_angstrom": [[9.99, 1.163, 5.429], [5.153, 2.575, 13.528], [4.182, 7.029, 10.577], [6.334, 0.602, 7.219], [10.444, 8.567, 9.387], [8.226, 9.415, 13.632], [9.646, 7.006, 16.153], [1.43, 9.595, 11.61], [8.33, 4.993, 7.922], [7.31, 4.896, 9.186], [10.211, 1.746, 9.291], [4.032, 8.429, 9.753], [6.011, 1.35, 10.651], [0.129, 2.943, 10.294], [10.016, 8.405, 7.81], [2.273, 7.023, 7.039], [2.165, 5.665, 6.141], [5.537, 6.31, 11.16], [5.89, 4.426, 8.505], [10.462, 2.546, 6.218], [2.137, 4.033, 8.21], [7.879, 7.685, 5.996], [1.508, 4.602, 12.14], [8.198, 4.75, 6.305], [9.816, 9.944, 7.309], [5.176, 10.099, 6.667], [4.969, 8.501, 6.889], [7.59, 0.715, 6.2], [5.494, 4.122, 13.228], [6.716, 6.163, 10.054], [8.616, 7.689, 7.433], [4.558, 4.882, 14.376], [9.924, 4.413, 10.442], [8.534, 0.213, 12.804], [2.608, 6.528, 8.564], [8.323, 4.248, 10.283], [9.007, 10.452, 5.984], [1.718, 3.098, 12.595], [2.318, 4.926, 10.745], [7.386, 0.688, 10.025], [3.546, 1.155, 11.875], [3.49, 7.952, 6.444], [1.536, 6.182, 14.679], [7.956, 10.332, 11.26], [8.625, 1.605, 9.523], [5.342, 10.403, 12.977], [8.546, 9.016, 5.232], [10.403, 4.91, 11.9], [6.987, 0.029, 8.584], [0.841, 7.789, 7.088], [8.214, 6.169, 5.462], [1.482, 3.083, 5.857], [1.7, 9.537, 16.157], [4.93, 0.42, 11.47], [6.249, 7.796, 6.151], [5.566, 3.624, 7.106], [1.832, 5.241, 9.248], [5.826, 7.182, 12.471], [0.74, 0.566, 9.73], [2.477, 4.132, 6.626], [10.492, 2.224, 7.801], [9.081, 3.106, 15.487], [4.742, 9.588, 10.609], [2.554, 8.998, 9.346], [5.147, 4.819, 11.796], [5.664, 2.043, 7.419], [4.088, 3.887, 6.478], [4.992, 8.235, 8.478], [1.149, 9.472, 10.054], [6.736, 4.058, 6.058], [0.191, 5.383, 9.349], [9.41, 3.754, 5.875], [3.601, 0.468, 21.754], [9.608, 4.092, 19.642], [2.189, 5.724, 22.239], [7.356, 7.424, 18.198], [6.346, 2.717, 16.238], [8.81, 2.226, 23.719], [8.811, 9.222, 23.72], [2.449, 5.764, 20.117], [1.074, 0.475, 21.954], [6.325, 3.976, 21.954], [0.752, 9.225, 23.766], [3.613, 8.624, 16.071], [10.105, 0.474, 23.346], [7.901, 0.384, 18.132], [0.802, 2.007, 16.22], [2.19, 9.224, 22.239], [4.905, 5.968, 19.481], [8.81, 5.726, 23.721], [1.382, 4.791, 15.467], [6.608, 5.361, 18.637], [10.214, 5.993, 19.694], [10.107, 9.468, 19.454], [2.869, 2.298, 20.037], [3.551, 2.242, 15.634], [3.592, 7.457, 19.684], [3.577, 0.431, 19.618], [8.853, 7.469, 21.762], [3.56, 9.222, 23.712], [8.853, 0.47, 21.763], [0.751, 2.225, 23.767], [1.183, 9.179, 18.128], [2.285, 9.227, 20.042], [6.407, 9.477, 18.666], [6.326, 0.477, 21.954], [3.6, 3.972, 21.756], [1.072, 3.974, 21.951], [4.853, 7.474, 23.341], [10.075, 1.963, 19.778], [7.441, 9.226, 22.247], [2.188, 2.226, 22.239], [4.826, 9.123, 19.842], [5.999, 2.225, 23.767], [7.75, 5.809, 20.175], [2.199, 0.751, 14.055], [0.236, 7.11, 14.938], [4.852, 0.474, 23.339], [10.105, 3.974, 23.345], [6.841, 2.158, 18.248], [8.041, 3.865, 18.38], [1.075, 7.474, 21.953], [6.326, 7.476, 21.956], [4.562, 3.852, 16.163], [4.853, 3.974, 23.34], [6.0, 5.724, 23.768], [5.984, 5.6, 16.666], [1.405, 1.087, 12.268], [5.444, 3.591, 18.758], [7.44, 2.226, 22.246], [3.558, 2.223, 23.71], [3.56, 5.726, 23.711], [0.753, 5.723, 23.766], [10.105, 7.474, 23.345], [0.397, 3.828, 18.166], [9.04, 7.538, 19.54], [3.602, 7.47, 21.754], [5.335, 8.51, 17.242], [10.114, 7.885, 17.486], [8.85, 3.973, 21.763], [7.44, 5.725, 22.248], [6.0, 9.227, 23.767], [3.534, 4.164, 19.475], [7.736, 1.483, 13.499], [9.031, 0.587, 19.816], [2.004, 5.799, 13.146], [2.854, 7.107, 14.998], [5.358, 7.846, 14.901], [5.293, 0.781, 18.563], [2.737, 7.869, 17.873], [4.265, 6.677, 13.662], [7.573, 2.816, 14.674], [8.174, 7.523, 15.647], [6.503, 7.302, 16.257], [3.291, 4.365, 17.535], [6.473, 8.771, 13.384], [7.671, 9.176, 20.176], [2.359, 0.426, 18.028], [7.04, 4.293, 13.687], [7.521, 1.934, 20.151], [2.132, 0.98, 16.054], [9.502, 5.473, 16.584], [0.056, 3.889, 16.42], [4.082, 1.08, 13.962], [4.192, 10.363, 15.364], [10.024, 0.817, 12.623]]}, "structure_after_r2SCAN": {"cell_angstrom": [10.5, 10.5, 29.0], "elements": "O O O Si O O Si O O Si Si Si O O Si Si O Si O Si O Si Si Si O O Si O Si O O O Si Si O O Si O O Si O O Si O O O O O O O O O O Si O Si Si O O Si O O O O O O O O Si O O O O Hf Hf O O O O O O O O Hf Hf O O Hf O O O Hf O O O O Hf Hf O O O O Hf O Hf O O O Hf O Hf Hf O O O O O Hf Hf Hf O O O Hf Hf O O Hf O Hf O O O Hf O Hf O O O O Hf O Hf O Ti O O O O O Mg Ti O Ti O Mg O O O O Ti O Ti Ti O O", "tags": "0110111100111100010000100000110111010111101111010000110011100111100010102121122122212112121111111122221112222122121112211221221112222211211222111111111111111111111111", "positions_angstrom": [[9.99, 1.163, 5.429], [5.284, 2.643, 13.42], [4.243, 7.058, 10.61], [6.334, 0.602, 7.219], [10.459, 8.583, 9.391], [8.393, 9.476, 13.648], [9.968, 7.168, 16.246], [1.468, 9.665, 11.615], [8.33, 4.993, 7.922], [7.31, 4.896, 9.186], [10.236, 1.759, 9.294], [4.053, 8.445, 9.765], [6.046, 1.388, 10.613], [0.141, 2.959, 10.3], [10.016, 8.405, 7.81], [2.273, 7.023, 7.039], [2.165, 5.665, 6.141], [5.64, 6.386, 11.146], [5.89, 4.426, 8.505], [10.462, 2.546, 6.218], [2.137, 4.033, 8.21], [7.879, 7.685, 5.996], [1.56, 4.653, 12.154], [8.198, 4.75, 6.305], [9.816, 9.944, 7.309], [5.176, 10.099, 6.667], [4.969, 8.501, 6.889], [7.59, 0.715, 6.2], [5.707, 4.177, 13.241], [6.762, 6.217, 9.994], [8.616, 7.689, 7.433], [4.823, 4.952, 14.423], [9.942, 4.429, 10.458], [8.647, 0.293, 12.831], [2.608, 6.528, 8.564], [8.334, 4.274, 10.299], [9.007, 10.452, 5.984], [1.779, 3.15, 12.619], [2.352, 4.943, 10.744], [7.421, 0.708, 10.014], [3.624, 1.187, 11.892], [3.49, 7.952, 6.444], [1.788, 6.302, 14.703], [8.0, 10.419, 11.302], [8.644, 1.624, 9.501], [5.469, 10.457, 12.942], [8.546, 9.016, 5.232], [10.451, 4.933, 11.907], [6.987, 0.029, 8.584], [0.841, 7.789, 7.088], [8.214, 6.169, 5.462], [1.482, 3.083, 5.857], [2.015, 9.675, 16.24], [4.992, 0.45, 11.447], [6.249, 7.796, 6.151], [5.566, 3.624, 7.106], [1.841, 5.242, 9.25], [5.99, 7.287, 12.425], [0.764, 0.573, 9.679], [2.477, 4.132, 6.626], [10.492, 2.224, 7.801], [9.414, 3.251, 15.516], [4.774, 9.617, 10.599], [2.572, 8.999, 9.374], [5.333, 4.902, 11.832], [5.664, 2.043, 7.419], [4.088, 3.887, 6.478], [4.992, 8.235, 8.478], [1.163, 9.503, 10.059], [6.736, 4.058, 6.058], [0.204, 5.394, 9.357], [9.41, 3.754, 5.875], [3.998, 0.669, 21.833], [9.921, 4.294, 19.717], [2.586, 5.926, 22.318], [7.688, 7.608, 18.274], [6.662, 2.862, 16.299], [9.207, 2.427, 23.798], [9.209, 9.423, 23.799], [2.827, 5.954, 20.198], [1.471, 0.676, 22.033], [6.722, 4.177, 22.033], [1.149, 9.427, 23.845], [3.91, 8.734, 16.103], [10.503, 0.675, 23.425], [8.261, 0.586, 18.211], [1.131, 2.176, 16.366], [2.587, 9.426, 22.318], [5.269, 6.164, 19.537], [9.208, 5.927, 23.8], [1.694, 4.95, 15.573], [6.966, 5.559, 18.687], [10.565, 6.185, 19.786], [10.473, 9.657, 19.528], [3.261, 2.482, 20.11], [3.858, 2.375, 15.67], [3.952, 7.637, 19.763], [3.946, 0.615, 19.688], [9.25, 7.67, 21.84], [3.957, 9.424, 23.791], [9.251, 0.671, 21.842], [1.148, 2.427, 23.846], [1.55, 9.339, 18.208], [2.66, 9.403, 20.119], [6.769, 9.65, 18.719], [6.723, 0.678, 22.032], [3.997, 4.173, 21.835], [1.469, 4.176, 22.03], [5.25, 7.676, 23.42], [10.458, 2.162, 19.862], [7.838, 9.427, 22.326], [2.585, 2.427, 22.317], [5.203, 9.293, 19.886], [6.396, 2.426, 23.846], [8.118, 5.977, 20.237], [2.378, 0.879, 14.136], [0.519, 7.258, 15.001], [5.25, 0.675, 23.418], [10.503, 4.175, 23.424], [7.198, 2.345, 18.327], [8.388, 4.054, 18.412], [1.472, 7.675, 22.032], [6.724, 7.677, 22.034], [4.879, 3.984, 16.236], [5.25, 4.176, 23.419], [6.397, 5.925, 23.847], [6.291, 5.78, 16.726], [1.527, 1.131, 12.355], [5.812, 3.779, 18.85], [7.837, 2.427, 22.324], [3.955, 2.424, 23.788], [3.957, 5.927, 23.79], [1.15, 5.925, 23.844], [10.502, 7.675, 23.424], [0.73, 4.027, 18.258], [9.399, 7.727, 19.614], [3.999, 7.672, 21.833], [5.684, 8.743, 17.24], [10.467, 8.035, 17.573], [9.248, 4.174, 21.842], [7.838, 5.927, 22.326], [6.397, 9.428, 23.846], [3.914, 4.352, 19.552], [7.881, 1.537, 13.618], [9.412, 0.789, 19.885], [2.082, 5.844, 13.159], [3.124, 7.229, 14.972], [5.65, 7.95, 14.927], [5.662, 0.974, 18.66], [3.108, 8.029, 17.932], [4.579, 6.763, 13.733], [7.884, 2.923, 14.756], [8.505, 7.71, 15.743], [6.822, 7.488, 16.301], [3.638, 4.514, 17.616], [6.645, 8.864, 13.343], [8.034, 9.373, 20.243], [2.734, 0.577, 18.094], [7.25, 4.325, 13.723], [7.915, 2.161, 20.224], [2.443, 1.132, 16.139], [9.808, 5.637, 16.675], [0.369, 4.056, 16.516], [4.268, 1.176, 13.956], [4.422, 10.479, 15.37], [10.118, 0.918, 12.61]]}, "run_times": ["melt and quench of 2 cells with the learned potential PET-MAD, 64 runs (166 atoms): 2,293 to 5,733 s each on 4 vCPUs (AMD EPYC, Intel Xeon).", "r²SCAN relaxation, 127 runs (166 atoms): 90 to 1,188 s each on 16 vCPUs (AMD EPYC, Intel Xeon).", "HSE06 single point, 4 runs (166 atoms): 429 to 590 s each on 16 vCPUs (AMD EPYC)."]}